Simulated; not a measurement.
{"formula": "HfO2", "space_group": "P2_1/c", "property": "relaxed structure and ground state", "method": {"name": "PBE", "program": "VASP 6.6.1", "in_general": "The crystal is relaxed with density functional theory in VASP, a plane-wave PAW code, using PBE, a GGA functional, with spin. DFT starts from a learned potential's guess (PET-MAD or PET-OMat) where that lies near the starting structure, and from the starting structure too where the guess goes far. A few collinear magnetic orders are tried wherever a moment survives, and the relaxation keeps the starting symmetry unless such an order lowers it. All this is at 0 K, for perfectly ordered crystals, without zero-point energy, spin–orbit coupling, a Hubbard U or long-range dispersion forces. VASP gives the energies, forces and stresses, and our own optimiser moves the atoms and the cell, with the stress corrected for the finite cutoff."}, "structure": {"cell": {"a": 5.159, "b": 5.212, "c": 5.344, "beta": 99.67}, "sites": [["Hf", "4e", 0.224, 0.0428, 0.2919], ["O", "4e", 0.0509, 0.7426, 0.5225], ["O", "4e", 0.4321, 0.1698, 0.6528]], "relaxed_in": "PBE", "starting_structure": "a measured one from the Crystallography Open Database", "before_relaxation": {"space_group": "P2_1/c", "cell": {"a": 5.118, "b": 5.186, "c": 5.284, "beta": 99.35}, "sites": [["Hf", "4e", 0.2245, 0.0397, 0.292], ["O", "4e", 0.0513, 0.7419, 0.5199], ["O", "4e", 0.4258, 0.1684, 0.6533]]}}, "values": {"volume_Å3_per_atom": 11.8, "density_g_per_cm3": 9.87, "formation_energy_eV_per_atom": -3.479, "band_gap_eV": 4.01, "least_direct_gap_eV": 4.08, "magnetic_order": "none"}, "measured": ["Measured at an unlisted temperature: a = 5.118 Å, b = 5.186 Å, c = 5.284 Å and β = 99.35° (Journal of Solid State Chemistry 179, 512, 2006; COD 1528988). The relaxed volume is 2.4% larger. In the measured cell, the relaxed fractional coordinates put every atom within 0.04 Å of its measured place."], "notes_on_the_results": {"notes": ["Relaxed HfO₂: space group P2_1/c, 12 atoms in the primitive cell, 11.80 Å³ per atom, 9.87 g/cm³", "Neighbours: Hf has 7 O at 2.05 to 2.27 Å. O1 has 4 Hf at 2.16 to 2.27 Å. O2 has 3 Hf (1 at 2.05, 1 at 2.07 and 1 at 2.15 Å). The shortest Hf–Hf distance is 3.34 Å.", "Formation energy: −3.479 eV per atom, from hcp Hf (space group P6_3/mmc) and O₂ molecules.", "Magnetism: no moments survive from a start with parallel spins.", "Band gap (PBE): 4.01 eV, indirect, from Γ to the zone-boundary point k = (0.5, 0, 0). The least direct gap is 4.08 eV, at a point near k = (0.44, 0, 0.11). Here k is in the reciprocal axes of the conventional cell."]}, "run_times": {"this_calculation": ["VASP, PBE single point, 2 runs (12 atoms): 29 s (36 k-points, spin-polarised, light settings) and 62 s (144 k-points) on 16 vCPUs.", "The learned potential PET-OMat, finite-difference Hessian to precondition DFT's relaxation (12 atoms): 10 s on 4 vCPUs (AMD EPYC).", "VASP, PBE relaxation (12 atoms, 36 k-points, 2 steps): 63 s on 16 vCPUs (AMD EPYC).", "VASP, PBE single point with band energies (12 atoms, 72 k-points, bands at 166 k-points): 2.3 min on 16 vCPUs (AMD EPYC).", "Together these used 79 vCPU-minutes."]}}